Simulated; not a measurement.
{"formula": "NaHCl2", "space_group": "R-3m", "property": "effective masses", "method": {"name": "r²SCAN without spin–orbit coupling or phonons, as the bare bands' conductivity masses, averaged over each edge's carriers at 300 K", "program": "The DFT code and BoltzTraP2 26.3.1", "known_error": "In our tests against HSE06 with spin–orbit coupling, r²SCAN's mean masses were 8% off for the electrons of 12 semiconductors and 13% off for the holes of nine, which were mostly too light."}, "notes": ["A carrier's mass is the harmonic mean over directions.", "The distance to the next band is the least at one k-point, among the states within 0.1 eV of the edge.", "Coordinates of k are in the reciprocal axes of the conventional cell.", "The remaining notes are on the crystal's structure and ground state.", "The gap of a halide in r²SCAN is typically 25 to 35% too narrow, by our tests."], "structure": {"cell": {"a": 4.22, "c": 17.721}, "sites": [["Na", "3a", 0, 0, 0], ["H", "3b", 0, 0, 0.5], ["Cl", "6c", 0, 0, 0.4125]], "relaxed_in": "r²SCAN", "starting_structure": "a calculated one from the Alexandria database"}, "values": {"electron_mass_mₑ": 0.46, "electron_masses_by_direction_mₑ": {"in the ab plane": 0.52, "along c": 0.37}, "electron_density_of_states_mass_mₑ": 0.46, "effective_density_of_conduction_states_at_300_K_per_cm3": 7.8e+18, "conduction_bottom_at": "Γ", "distance_to_the_next_conduction_band_eV": 1.53, "hole_mass_mₑ": 1.4, "hole_masses_by_direction_mₑ": {"in the ab plane": 9.1, "along c": 0.52}, "hole_density_of_states_mass_mₑ": 7.1, "effective_density_of_valence_states_at_300_K_per_cm3": 4.7e+20, "valence_top_at": "near k = (0.09, 0.09, 0)", "distance_to_the_next_valence_band_eV": 0.0}, "ground_state": {"method": "r²SCAN", "program": "dft", "energy_above_hull_meV_per_atom": 28, "magnetic_order": "none"}, "run_times": {"this_property": ["r²SCAN single point with band energies, 5 runs (4 atoms, 108 k-points): from 5 s (bands at 72 k-points) to 10 s (bands at 320 k-points) on 4 vCPUs (Intel Xeon), summing to 36 s.", "BoltzTraP2, band interpolation and Boltzmann transport (4 atoms, 6 bands, 588 irreducible k-points): 12 s on 4 vCPUs (AMD EPYC).", "Together these used 3.2 vCPU-minutes."]}}